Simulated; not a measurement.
{"capacitor": "A film of wurtzite Al₀.₈₆Sc₀.₁₄N (0001), 8 cation planes thick, at the polar bulk's lattice, between Mo-ended MoN(0001) electrodes", "model": "It's a periodic stack at 0 K, which starts as one domain with abrupt, coherent interfaces, though the search may move their outermost anions. One slab of the electrode joins the film's top to the next image's bottom, which shorts the capacitor. The cell's area is 60.9 Å², each plane has 7 of the film's cations, and the electrodes are strained onto it. The alloy is one ordered arrangement, with the same composition in every layer, and its rarer cations in zigzag chains of neighbours across the film, so its gap can differ from a random alloy's. Unless a change is named, the film starts stoichiometric, in whole bilayers. Polarisation is counted from the flat, layered form's, so it points to the metal-polar face.", "method": "Plane-wave PAW DFT in VASP 6.6.1 at 520 eV, with 4 irreducible k-points, Gaussian smearing of 0.15 eV and no spin. For each face the learned potential PET-MAD proposed structures, from a basin-hopping search of the registry and the outermost atoms' places, at one orientation of the electrode. Where it found several low ones, they were ranked by three DFT steps each, in a film of 6 cation planes whose middle was held as in the bulk. The whole stack's atoms and its third cell vector were then relaxed in r²SCAN+rVV10, with PET-MAD proposing the steps. Every other method is a single point on that structure. A barrier is the distance from the Fermi level to the film's band edge, extrapolated to its outermost cations along the straight line of the electrostatic potential at its middle's atoms, whose slope is the field. In a polar (001) fluorite that line is fitted with a tail from each face, which falls to 31% a plane, so its field is the one that the middle would have without the faces' distortions. r²SCAN+rVV10's edges are those of a crystal that repeats the film's middle, on a Γ-centred mesh and without spin–orbit coupling. Each other method's edges are those, moved by its difference from r²SCAN+rVV10 in the bulk. r²SCAN+rVV10, PBEsol, LDA and RPBE, whose gaps are too small, are each self-consistent in the whole stack, as is TASK, whose gap is wider. The values with HSE06's edges keep r²SCAN+rVV10's potential and Fermi level in the stack. The polarisation is the Berry phase of the crystal that repeats the middle, and the displacement field adds the electrons' response to the film's field, by PBEsol's optical permittivity. A layer's offset is null where it lacks a fifth or more of the bulk's anions. A contact is a pair within 1.2 times the sum of its covalent radii, and isn't a bond where anions lie between two metals.", "known_errors": "These ideal interfaces miss our marks against measured ones, which are rough, oxidised and full of defects. Our 52 barriers with HSE06's edges are a mean of 0.6 eV (28%) off, counting three that we couldn't calculate as wholly wrong, and their changes between electrodes 0.47 eV (94%), with 71% of signs right. In GaN the Fermi level always came out too near the valence band, by up to 1.2 eV. In our own tests, HSE06 in the whole stack differed from its edges alone by a mean of 0.15 eV, and by up to 0.7 (25%). An electrode twice as thick moved two stacks' barriers by up to 0.07 eV (3%), and Quantum ESPRESSO matched VASP's PBEsol barriers to a mean of 0.01 eV (under 1%). The barriers' changes on switching also miss our mark. Eight are a mean of 0.7 eV (130%) from measured ones, which is worse than guessing no change. SrRuO₃'s screening length on BaTiO₃ is 2.1 and 3.4 times two measured ones. An electrode twice as thick moved two stacks' changes by 0.05 eV (14 and 10%). Faces of nearly the same energy can have very different barriers, and the search can miss a lower one. Between HfO₂, Hf₀.₅Zr₀.₅O₂ and ZrO₂ on one electrode, beyond the usual shift between those films, 30% of the barriers differed by over 0.25 eV (14% of their mean), and the worst by 2.5 eV, which can reverse the change on switching. So such a difference may come from the face that was found, and not from the film or electrode.", "numerical_checks": "The relaxation took 4 DFT points, and left a largest force of 0.028 eV/Å. A single point with spin ended with moments of up to 0.40 µB, on Mo, and an energy 0.040 eV a cell lower. A finer k-mesh moves PBEsol's barriers by up to 0.006 eV (0.2% of its gap), and the voltage across the film from 0.563 to 0.565 V (by 0%). Spin moves r²SCAN+rVV10's barriers by up to 0.006 eV (0.2% of its gap), and the voltage across the film from 0.594 to 0.605 V (by 2%).", "the_film's_bulk": {"lattice": "stress-free", "atoms_in_its_cell": 28, "that_cell's_r²SCAN+rVV10_edges_A": [8.374, 8.395, 4.972], "angles_deg": [90.0, 90.0, 120.0], "gaps_eV": {"r²SCAN+rVV10": 3.91, "PBEsol": 3.4, "LDA": 3.35, "RPBE": 3.53, "TASK": 4.55, "HSE06": 4.85}, "the_polar_phase's_r²SCAN+rVV10_polarisation_across_the_film_uC_per_cm2": 123.4, "its_PBEsol_optical_permittivity": 5.12}, "the_electrodes": {"crystal": "NiAs-type MoN", "face": "Mo-ended MoN(0001)", "r²SCAN+rVV10_bulk_a_b_c_A": [2.852, 2.852, 5.681], "principal_strains_to_fit_the_film_percent": [-1.9, -2.2], "atomic_planes": 9, "atoms_in_its_first_plane": {"Mo": 9}}, "on_switching": {"about": "The downward state is the upward one inverted. Each polarity has its own lowest interfaces, so these include any change in their bonding or registry, which a real electrode may not follow. The effective screening length is ε₀ times the barrier's change over the displacement field's, and is negative where that bonding outweighs the imperfect screening.", "either_electrode": {"electron_barrier_with_the_polarisation_pointing_away_less_towards_it_eV": {"r²SCAN+rVV10": -0.59, "PBEsol": -0.56, "LDA": -0.55, "RPBE": -0.58, "TASK": -0.63, "the_methods_agree_in_sign": "yes", "PBEsol_on_a_finer_k-mesh": -0.57, "r²SCAN+rVV10_with_spin": -0.6}, "r²SCAN+rVV10_effective_screening_length_A": -0.021}}, "polarised_upwards": {"outcome": "It stays polar, with 102% of the bulk's polarisation across its middle.", "between_the_outermost_cation_planes_A": 17.48, "barriers_at_the_bottom_and_top_eV": {"HSE06's edges on r²SCAN+rVV10's line-up": {"for_electrons": [1.82, 2.41], "for_holes": [3.03, 2.44]}, "r²SCAN+rVV10": {"for_electrons": [1.5, 2.09], "for_holes": [2.42, 1.83]}, "PBEsol": {"for_electrons": [1.23, 1.79], "for_holes": [2.18, 1.61]}, "LDA": {"for_electrons": [1.18, 1.73], "for_holes": [2.17, 1.62]}, "RPBE": {"for_electrons": [1.32, 1.9], "for_holes": [2.22, 1.64]}, "TASK": {"for_electrons": [1.83, 2.45], "for_holes": [2.74, 2.11]}, "PBEsol_on_a_finer_k-mesh": {"for_electrons": [1.22, 1.79], "for_holes": [2.18, 1.62]}, "r²SCAN+rVV10_with_spin": {"for_electrons": [1.49, 2.1], "for_holes": [2.43, 1.82]}}, "upward_field_in_the_film_MV_per_cm": {"r²SCAN+rVV10": 3.4, "PBEsol": 3.2, "LDA": 3.2, "RPBE": 3.3, "TASK": 3.6}, "r²SCAN+rVV10_in_the_middle": {"upward_polarisation_of_its_structure_at_no_field_uC_per_cm2": 125.4, "upward_displacement_field_uC_per_cm2": 126.9, "strain_across_the_film_percent": 0.2}, "r²SCAN+rVV10_cation_planes_from_the_bottom": {"height_A": [0.0, 2.49, 4.98, 7.47, 9.96, 12.45, 14.94, 17.48], "cations'_offset_above_their_layer's_anions_A": [0.58, 0.56, 0.57, 0.57, 0.57, 0.57, 0.57, 0.61], "that_offset_in_the_bulk_A": [0.56, 0.56, 0.56, 0.56, 0.56, 0.56, 0.56, 0.56], "states_at_the_Fermi_level_per_eV_and_cation": [0.019, 0.0015, 0.00018, 3.1e-05, 0.00015, 0.00088, 0.011, 0.041], "cations'_mean_Bader_charge_e": [2.3, 2.32, 2.32, 2.32, 2.32, 2.32, 2.32, 2.09]}, "r²SCAN+rVV10_interfaces": {"bottom": {"outermost_cations_to_the_electrode's_first_plane_A": 2.59, "that_plane's_buckling_A": 0.14, "outermost_non-metals'_heights_beyond_those_cations_A": {"N": [0.23, 0.43, 0.43, 0.64, 0.65, 0.8, 0.86]}, "contacts_from_the_film_to_the_electrode": [{"pair": "N–Mo", "per_nm2": 21.4, "shortest_and_mean_A": [2.14, 2.35]}, {"pair": "Al–Mo", "per_nm2": 19.7, "shortest_and_mean_A": [2.7, 2.99]}, {"pair": "Sc–Mo", "per_nm2": 6.6, "shortest_and_mean_A": [2.92, 3.18]}], "Bader_charge_of_the_electrode's_nearer_half_e_per_nm2": 3.72, "outermost_non-metals'_mean_Bader_charges_e": {"N": -2.09}, "search": "PET-MAD relaxed 192 structures, and DFT tried 2. In J/m² over the chosen one they had 0.00, 0.14 in r²SCAN+rVV10, roughly, and 0.00, 0.16 on PET-MAD."}, "top": {"outermost_cations_to_the_electrode's_first_plane_A": 2.59, "that_plane's_buckling_A": 0.29, "outermost_non-metals'_heights_beyond_those_cations_A": {"N": [-0.66, -0.65, -0.65, -0.64, -0.64, -0.6, -0.43]}, "contacts_from_the_film_to_the_electrode": [{"pair": "Sc–Mo", "per_nm2": 11.5, "shortest_and_mean_A": [2.75, 3.62]}, {"pair": "Al–Mo", "per_nm2": 24.6, "shortest_and_mean_A": [2.81, 3.02]}], "Bader_charge_of_the_electrode's_nearer_half_e_per_nm2": -3.57, "outermost_non-metals'_mean_Bader_charges_e": {"N": -2.31}, "search": "PET-MAD relaxed 192 structures, and DFT tried 4. In J/m² over the chosen one they had 0.00, 0.26, 0.38, 0.36 in r²SCAN+rVV10, roughly, and 0.00, 0.01, 0.14, 0.16 on PET-MAD."}}, "r²SCAN+rVV10_structure": {"formula": "N92Sc8Al48Mo45", "cell_A": [[8.374, 0.0, 0.0], [-4.201, 7.268, 0.0], [3.52, 0.11, 34.148]], "only_these_atoms_are_printed": "those from 0.7 Å inside the outermost cations' planes to 3.7 Å outside", "atoms_x_y_z_A": "Mo 6.83 0.32 -2.68; Mo 4.04 0.12 -2.65; Mo 2.62 2.73 -2.58; Mo 1.09 5.07 -2.58; Mo 5.31 2.59 -2.57; Mo -0.12 2.56 -2.57; Mo -1.69 4.93 -2.57; Mo 3.89 5.21 -2.54; Mo 1.38 0.21 -2.54; N 6.93 1.65 -0.86; N 1.15 3.45 -0.80; N 4.14 2.43 -0.65; N 0.65 6.56 -0.64; N -1.78 4.60 -0.43; N 3.57 5.32 -0.43; N 1.82 0.37 -0.23; Sc 8.21 0.01 -0.07; Al 5.30 1.06 -0.06; Al -0.66 3.21 -0.01; Al 2.39 2.11 0.03; Al -1.15 6.26 0.04; Al 1.80 5.14 0.04; Al 4.84 4.12 0.04; N -0.58 3.09 16.82; N 5.32 1.04 16.83; N 4.82 4.21 16.83; N -1.10 6.09 16.84; N 2.48 2.25 16.84; N 1.80 5.18 16.88; N 8.19 0.02 17.05; Al -1.78 4.43 17.46; Al 0.61 6.54 17.46; Al 4.26 2.49 17.46; Al 1.20 3.48 17.47; Al 3.56 5.51 17.50; Al 7.05 1.47 17.50; Sc 1.85 0.37 17.51; Mo 1.91 5.18 19.97; Mo 7.57 0.27 19.99; Mo 6.09 2.74 20.05; Mo 3.24 2.74 20.06; Mo 4.72 0.36 20.06; Mo -0.84 5.23 20.07; Mo 4.74 5.15 20.07; Mo 0.53 2.74 20.11; Mo 1.96 0.34 20.26"}}, "run_times": ["r²SCAN+rVV10 relaxation of the film's bulk crystal in VASP (28 atoms): 7,406 s on 32 vCPUs (AMD EPYC).", "r²SCAN+rVV10, PBEsol, LDA, RPBE, TASK band edges of the film's bulk crystal in VASP (28 atoms): 233 s on 32 vCPUs (AMD EPYC).", "HSE06 band edges of the film's bulk crystal in VASP (28 atoms): 884 s on 32 vCPUs (AMD EPYC).", "r²SCAN+rVV10 Berry phases and PBEsol optical permittivity of the film's bulk crystal in VASP (28 atoms): 1,209 s on 32 vCPUs (AMD EPYC).", "r²SCAN+rVV10 relaxation of an electrode's bulk crystal in VASP (4 atoms): 337 s on 16 vCPUs (Intel Xeon).", "search for an interface's structure with the learned potential PET-MAD, 2 runs (137 atoms): 526 to 734 s each on 32 vCPUs (AMD EPYC).", "first relaxation of a capacitor with the learned potential PET-MAD, 6 runs (165 to 193 atoms): 15 to 19 s each on 8 vCPUs (AMD EPYC).", "r²SCAN+rVV10 relaxation of a capacitor in VASP, with steps from PET-MAD, 6 runs (165 to 193 atoms): 2,641 to 3,782 s each on 32 vCPUs (AMD EPYC, Intel Xeon).", "r²SCAN+rVV10 single point of a capacitor in VASP, with Bader charges by critic2 (193 atoms): 1,404 s on 32 vCPUs (Intel Xeon).", "PBEsol, LDA, RPBE single points of a capacitor in VASP (193 atoms): 1,670 s on 32 vCPUs (AMD EPYC).", "PBEsol single point of a capacitor in VASP (193 atoms): 1,299 s on 32 vCPUs (Intel Xeon).", "r²SCAN+rVV10 single point of a capacitor with spin in VASP (193 atoms): 3,784 s on 32 vCPUs (Intel Xeon).", "TASK single point of a capacitor in VASP (193 atoms): 1,889 s on 32 vCPUs (AMD EPYC).", "r²SCAN+rVV10 band edges and Berry phase of a crystal that repeats the film's middle in VASP (28 atoms): 136 s on 32 vCPUs (AMD EPYC)."]}